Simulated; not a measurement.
{"formula": "Zr8VSn2", "space_group": "Immm", "property": "Bader charges", "method": {"name": "r²SCAN, with Bader's analysis of the density", "program": "our DFT code", "known_error": "In our tests on over 100 crystals, our DFT code's and VASP's mean charges of an element differed by 0.01 e in the median, and by about 0.3 e at most, in perchlorates, where our DFT code's match a calculation with all the electrons."}, "notes": ["Sites are numbered by element in the order of the structure's list, and are given only where an element's atoms differ by 0.05 e or more.", "A Bader charge is not an oxidation state: in a salt it's usually smaller, and in an alloy it also counts how the atoms share the space.", "Our own script averages the atoms' charges, and gives any maximum of the density on a bond between two like atoms of a non-metal or metalloid to those atoms.", "Electrons between the atoms, as in an electride, count as an atom's unless the density has a maximum there.", "The values leave out spin–orbit coupling.", "The remaining notes are on the crystal's structure and ground state.", "r²SCAN can give a metal moments that are too large, or that the real one lacks, and can choose the wrong order."], "structure": {"cell": {"a": 5.121, "b": 6.72, "c": 14.158}, "sites": [["Zr", "4g", 0, 0.2597, 0], ["Zr", "4i", 0, 0, 0.1736], ["Zr", "8l", 0, 0.2268, 0.3676], ["V", "2b", 0, 0.5, 0.5], ["Sn", "4j", 0.5, 0, 0.3109]], "relaxed_in": "r²SCAN", "starting_structure": "a calculated one from the Alexandria database"}, "values": {"mean_charges_e": {"Zr": 0.53, "V": -0.84, "Sn": -1.69}, "charges_of_unlike_sites_e": {"Zr1": 0.48, "Zr2": 0.61, "Zr3": 0.51}, "mean_basin_volumes_Å3": {"Zr": 20.2, "V": 20.3, "Sn": 31.0}}, "ground_state": {"method": "r²SCAN", "program": "our DFT code", "energy_above_hull_meV_per_atom": 91, "magnetic_order": "ferrimagnetic"}, "run_times": {"this_property": ["Our DFT code, r²SCAN single point with Bader charges (11 atoms, 432 k-points, spin-polarised): 64 s on 16 vCPUs (AMD EPYC)."]}}